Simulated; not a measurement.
{"formula": "Sc11Al2Ge8", "space_group": "I4/mmm", "property": "relaxed structure and formation energy", "method": {"name": "r²SCAN", "program": "dft", "known_error": "On alloys and other crystals with few anions or none in our tests, it missed measured formation enthalpies by 0.05 eV per atom and volumes by 1.5% on average. Its competing phases and elements may have used any of our builds. Put on one zero, their energies agreed within 0.13 meV per atom in nine of ten, but about one magnetic run in fifty ended in another state."}, "notes": ["A learned potential took the relaxation's first steps, and DFT finished it. No distortion of lower symmetry was looked for, except any that an order of spins or orbitals brings, so the crystal may be unstable against one.", "The hull is built from a list of measured and predicted phases of these elements, in the same method. Most of those were relaxed by a learned potential and then loosely by DFT, which in a few left the potential's cell as it was.", "In our tests the cohesive energies of 22 transition metals missed by 0.4 eV per atom on average, and a compound carries its elements' errors in proportion.", "The states at the Fermi level are averaged over about 0.1 eV.", "A label such as Sc1 counts that element's sites, in the structure's order.", "The formation energy is relative to hcp Sc (ferromagnetic in r²SCAN, unlike the real metal; the moments lower that metal by about 40 meV per Sc atom), fcc Al and diamond Ge.", "Our list of phases has no other structure of this formula, so none was compared."], "structure": {"cell": {"a": 10.397, "c": 15.009}, "sites": [["Sc", "4e", 0, 0, 0.3319], ["Sc", "8h", 0.1718, 0.1718, 0], ["Sc", "16n", 0, 0.2516, 0.1903], ["Sc", "16n", 0, 0.3361, 0.3977], ["Al", "8h", 0.3731, 0.3731, 0], ["Ge", "4d", 0, 0.5, 0.25], ["Ge", "4e", 0, 0, 0.12], ["Ge", "8i", 0.3522, 0, 0], ["Ge", "16m", 0.2036, 0.2036, 0.3293]], "relaxed_in": "r²SCAN", "before_relaxation": {"source": "a calculated one from the Materials Project", "space_group": "I4/mmm", "cell": {"a": 10.447, "c": 15.033}, "sites": [["Sc", "4e", 0, 0, 0.3307], ["Sc", "8h", 0.1717, 0.1717, 0], ["Sc", "16n", 0, 0.2514, 0.1897], ["Sc", "16n", 0, 0.336, 0.3972], ["Al", "8h", 0.3729, 0.3729, 0], ["Ge", "4d", 0, 0.5, 0.25], ["Ge", "4e", 0, 0, 0.118], ["Ge", "8i", 0.3529, 0, 0], ["Ge", "16m", 0.2039, 0.2039, 0.3294]]}}, "values": {"formation_energy_eV_per_atom": -0.882, "energy_above_hull_meV_per_atom": 0, "cohesive_energy_eV_per_atom": 4.81, "band_gap_eV": 0.0, "states_at_fermi_level_per_eV_per_atom": 0.59, "unenhanced_sommerfeld_coefficient_mJ_per_K2_per_mol_of_atoms": 1.38, "density_g_per_cm3": 4.62, "volume_Å3_per_atom": 19.31, "magnetic_order": "none", "dimensions_of_bonding": 3, "is_polar": false, "nearest_neighbours_Å": {"Sc–Ge": 2.59, "Al–Al": 2.64}, "neighbours": {"Sc1": "5 Ge (4 at 2.99 and 1 at 3.18 Å), 4 Al at 3.14 Å and 8 Sc (4 at 3.37 and 4 at 3.63 Å)", "Sc2": "6 Ge (2 at 2.59, 2 at 3.10 and 2 at 3.15 Å, the nearest two 177° apart), 1 Al at 2.96 Å and 6 Sc (4 at 3.47 and 2 at 3.57 Å)", "Sc3": "7 Ge at 2.73 to 3.13 Å and 8 Sc at 3.23 to 3.70 Å", "Sc4": "5 Ge (2 at 2.73, 2 at 2.76 and 1 at 2.80 Å), 2 Al at 2.97 Å and 6 Sc at 3.07 to 3.63 Å", "Al": "2 Al at 2.64 Å, 2 Ge at 2.80 Å and 7 Sc (1 at 2.96, 4 at 2.97 and 2 at 3.14 Å)", "Ge1 and Ge3": "8 Sc at 2.59 to 3.04 Å", "Ge2": "9 Sc (4 at 2.82, 4 at 3.10 and 1 at 3.18 Å)", "Ge4": "8 Sc at 2.73 to 3.15 Å, 1 Ge at 2.74 Å and 1 Al at 2.80 Å"}, "lowest_mixture_of_other_formulas": [{"formula": "Sc4Ge3", "space_group": "I-43d", "share_of_atoms": 0.444, "formation_energy_eV_per_atom": -0.928, "structure_is_from": "OQMD"}, {"formula": "Sc5Ge4", "space_group": "Pnma", "share_of_atoms": 0.429, "formation_energy_eV_per_atom": -0.927, "structure_is_from": "the Materials Project"}, {"formula": "ScAl3", "space_group": "Pm-3m", "share_of_atoms": 0.127, "formation_energy_eV_per_atom": -0.481, "structure_is_from": "the Materials Project"}], "energy_above_that_mixture_meV_per_atom": -12}, "notes_on_the_results": {"notes": ["The relaxed crystal is itself among the listed phases, one from the Materials Project, and the Materials Project or the COD lists a sample in its space group.", "No lower state came from starting with parallel spins."]}, "run_times": {"relaxation_and_ground_state": ["The learned potential PET-MAD, first guess at the structure, which DFT may not use (42 atoms): 18 s on 4 vCPUs (AMD EPYC).", "r²SCAN single point, 5 runs (42 atoms): from 15 s (75 k-points, light settings) to 34 s (75 k-points, spin-polarised, light settings) on 16 vCPUs (AMD EPYC), summing to 2.0 min.", "r²SCAN relaxation (42 atoms, 75 k-points, 5 steps): 33 s on 16 vCPUs (AMD EPYC).", "r²SCAN single point with band energies (42 atoms, 75 k-points, bands at 59 k-points): 51 s on 16 vCPUs (AMD EPYC).", "Together these used 56 vCPU-minutes."]}}